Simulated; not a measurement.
{"formula": "TlIn2PaSe4", "space_group": "P2/m", "property": "Bader charges", "method": {"name": "r²SCAN+rVV10, with Bader's analysis of the density", "program": "our DFT code", "known_error": "In our tests on over 100 crystals, our DFT code's and VASP's mean charges of an element differed by 0.01 e in the median, and by about 0.3 e at most, in perchlorates, where our DFT code's match a calculation with all the electrons."}, "notes": ["Sites are numbered by element in the order of the structure's list, and are given only where an element's atoms differ by 0.05 e or more.", "A Bader charge is not an oxidation state: in a salt it's usually smaller, and in an alloy it also counts how the atoms share the space.", "Our own script averages the atoms' charges, and gives any maximum of the density on a bond between two like atoms of a non-metal or metalloid to those atoms.", "Electrons between the atoms, as in an electride, count as an atom's unless the density has a maximum there.", "The values leave out spin–orbit coupling.", "The remaining notes are on the crystal's structure and ground state.", "Few compounds of Pa have been made, so a missing competing phase is likelier than usual.", "A partly filled 5f shell has several states in r²SCAN, and a calculation can end in one that is up to 0.1 eV per atom above the lowest, with another gap and another ranking of the magnetic orders.", "r²SCAN puts the filled 5f levels of protactinium too high and the empty ones too low, which can close a gap, and then makes its magnetic order unreliable.", "r²SCAN+rVV10 can give a metal moments that are too large, or that the real one lacks, and can choose the wrong order."], "caution": "The crystal's structure or ground state is in some doubt; see the notes after the results.", "structure": {"cell": {"a": 7.485, "b": 4.075, "c": 7.889, "beta": 106.81}, "sites": [["Tl", "1a", 0, 0, 0], ["In", "1e", 0.5, 0.5, 0], ["In", "1g", 0.5, 0, 0.5], ["Pa", "1f", 0, 0.5, 0.5], ["Se", "2m", 0.2284, 0, 0.7109], ["Se", "2n", 0.2493, 0.5, 0.2927]], "relaxed_in": "r²SCAN+rVV10", "starting_structure": "a calculated one from the Alexandria database"}, "values": {"mean_charges_e": {"Tl": 0.5, "In": 0.76, "Pa": 2.03, "Se": -1.01}, "charges_of_unlike_sites_e": {"In1": 0.65, "In2": 0.87, "Se1": -1.06, "Se2": -0.96}, "mean_basin_volumes_Å3": {"Tl": 29.9, "In": 26.0, "Pa": 21.4, "Se": 31.8}}, "ground_state": {"method": "r²SCAN+rVV10", "program": "our DFT code", "energy_above_hull_meV_per_atom": 104, "magnetic_order": "ferromagnetic", "kind_of_order_is_decided_in_this_method": false}, "notes_on_the_results": {"notes": ["The remaining notes are on the crystal's structure and ground state.", "The ground state's moments on protactinium are the spins alone, without the orbital moments that spin–orbit coupling brings. The real moments on protactinium, and their order, may be quite different, or they may vanish.", "The magnetic order is undecided, since the lowest states are too close to rank with confidence."]}, "run_times": {"this_property": ["Our DFT code, r²SCAN+rVV10 single point with Bader charges (8 atoms, 384 k-points, spin-polarised): 92 s on 16 vCPUs (Intel Xeon)."]}}